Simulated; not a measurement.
{"pair": "Si–Rb", "atomic_numbers": [14, 37], "series": ["Short-range repulsion between Si and another atom", "Short-range repulsion between Rb and another atom"], "about": "The energy of two neutral atoms as they're pushed together, over that of the separate atoms in the same method. It sets how an ion scatters and slows in plasma etching, sputtering and implantation. Each value is that of the lowest electronic state found with the nuclei at rest. A real collision can be too fast to stay in that state, and can eject electrons, and in a solid the neighbours change the last few eV.", "method": "All-electron calculations in PySCF, spin-unrestricted, with scalar relativity (spin-free X2C), Gaussian nuclei, density fitting and no spin–orbit coupling. The basis is Dyall's uncontracted all-electron triple-zeta one, to which we added even-tempered diffuse functions, and d and f functions in its gaps. It has no counterpoise correction. Of the functionals, r²SCAN is the main one, and only ωB97M-V has a term for dispersion.", "search": "At each distance r²SCAN searched the spins and the numbers of filled σ, π, δ and φ orbitals, in the like double-zeta basis, with real orbitals and the symmetry C2v. It moved one electron at a time, tried the neighbouring distances' configurations and orbitals, and tried opposite spins on the two atoms. The other methods ranked up to twelve of its configurations within 2 eV of its lowest, in that basis. Its own lowest few and each of theirs were then run in the triple-zeta basis, where each method gives its lowest. They all start from r²SCAN's orbitals, so they can miss a state that it puts higher or lacks, as where Hartree–Fock would part the two spins further, or slide into another of the same symmetry. No solution's stability was tested, so one may be a saddle point, and too high. For each free atom, up to eight within 2 eV were run in every method. A d-block atom was also run from every high-spin filling of its s and d orbitals, and of their hybrids. Under about 100 eV, Hartree–Fock then made a like search of its own for the pair, and gives the lower of its two results. MP2 and CCSD(T) weren't run on that search's states.", "correlated_methods": "CCSD(T) is unrestricted MP2 in the triple-zeta basis, plus the difference between CCSD(T) and MP2 in the double-zeta one, without its highest empty orbitals. For the pair it's the lowest over the configurations that are lowest in r²SCAN, ωB97M-V or MP2. A run with an amplitude over 0.6 has broken down, and isn't counted, for the pair or for an atom. CCSD(T) also needs the same Hartree–Fock determinant in both bases. So under 100 eV it isn't given where a jump in the difference between their MP2 correlation energies suggests otherwise, as at about 0.2% of points. MP2 and CCSD(T) correlate the outer 31 of the 51 electrons, and are given only at distances where a gap still lies between those and the rest. In MP2 tests of four heavy pairs that freeze shallow shells, that raised the repulsion by up to 4% at 20 to 110 eV, and by up to 16% at a few eV.", "formulas": "ZBL, Kr–C and Molière aren't calculations of this pair. They're the general screened Coulomb formulas that simulators of sputtering and implantation use, with the last two on Firsov's screening length, as in SDTrimSP's manual (Mutzke et al., report IPP 2019-02).", "numerical_checks": "A sample of 89 pairs was searched again, about twice as widely. Atoms with open d shells are the hardest to search, and there is one such atom in 39 of those pairs, and two in 14. Of the sample's 1845 distances, the second search was over 0.05 eV lower at 5 (at worst by 0.08 eV, for Mg–La at 2.2 Å, or 4% of its energy of 2.11 eV), and the first at 4 (at worst by 0.12 eV, for Br–Zr at 2 Å, or 7.1% of its energy of -1.67 eV). At 24 test geometries of 12 pairs, a much finer grid, exact integrals on the same density, and dropping fewer nearly dependent functions each moved r²SCAN's repulsion by at most 0.004 eV, and at most 0.7%.", "lab_check": "This sort of pair hasn't been checked against measurements, which we have only for pairs of noble gases. Pairs of noble gases missed our check against 26 curves of 14 pairs, which were fitted to the scattering of fast beams between 1954 and 1974, and mostly come from one review (Leonas, Sov. Phys. Usp. 15, 266 (1973)). At the middles of those curves, from 0.4 to 78 eV, r²SCAN's closest approach is off by a mean 5.4% (the mark was 5%, the signed mean is +3.7% and the worst 13%), CCSD(T)'s by 5.4% and the ZBL formula's by 9.7%. In its changes between pairs, of a mean 0.61 Å, r²SCAN is off by 21% (the mark was a third), with the right sign in 219 of the 222 over 0.1 Å.", "free_atoms_in_r²SCAN": {"Si": {"spin": 2, "highest_filled_level_eV": -4.9}, "Rb": {"spin": 1, "highest_filled_level_eV": -2.49}}, "energies_eV": [{"distance_Å": 0.2, "r²SCAN": 9747.5, "LDA": 9728.8, "PBE0": 9744.5, "ωB97M-V": 9748.8, "Hartree–Fock": 9762.4, "ZBL": 9509.0, "Kr–C": 9502.7, "Molière": 9210.8}, {"distance_Å": 0.25, "r²SCAN": 6036.5, "LDA": 6021.7, "PBE0": 6034.3, "ωB97M-V": 6038.1, "Hartree–Fock": 6048.8, "ZBL": 5892.1, "Kr–C": 5951.0, "Molière": 5880.6}, {"distance_Å": 0.3, "r²SCAN": 3927.1, "LDA": 3915.1, "PBE0": 3925.2, "ωB97M-V": 3928.6, "Hartree–Fock": 3936.1, "MP2": 3930.3, "CCSD(T)": 3931.3, "ZBL": 3862.2, "Kr–C": 3942.9, "Molière": 4008.1}, {"distance_Å": 0.35, "r²SCAN": 2687.4, "LDA": 2677.0, "PBE0": 2685.8, "ωB97M-V": 2688.8, "Hartree–Fock": 2695.3, "MP2": 2689.8, "CCSD(T)": 2690.7, "ZBL": 2639.5, "Kr–C": 2718.6, "Molière": 2860.0}, {"distance_Å": 0.4, "r²SCAN": 1925.8, "LDA": 1916.4, "PBE0": 1924.6, "ωB97M-V": 1927.1, "Hartree–Fock": 1933.9, "MP2": 1928.1, "CCSD(T)": 1929.1, "ZBL": 1863.6, "Kr–C": 1931.8, "Molière": 2109.0}, {"distance_Å": 0.45, "r²SCAN": 1429.0, "LDA": 1420.2, "PBE0": 1428.1, "ωB97M-V": 1430.1, "Hartree–Fock": 1438.1, "MP2": 1431.4, "CCSD(T)": 1432.5, "ZBL": 1350.8, "Kr–C": 1406.0, "Molière": 1593.1}, {"distance_Å": 0.5, "r²SCAN": 1071.7, "LDA": 1064.1, "PBE0": 1071.1, "ωB97M-V": 1072.9, "Hartree–Fock": 1080.3, "MP2": 1073.3, "CCSD(T)": 1074.5, "ZBL": 1000.5, "Kr–C": 1043.8, "Molière": 1225.2}, {"distance_Å": 0.6, "r²SCAN": 605.4, "LDA": 600.3, "PBE0": 605.1, "ωB97M-V": 606.0, "Hartree–Fock": 609.6, "MP2": 605.5, "CCSD(T)": 605.9, "ZBL": 577.7, "Kr–C": 603.5, "Molière": 752.7}, {"distance_Å": 0.7, "r²SCAN": 365.2, "LDA": 361.4, "PBE0": 365.1, "ωB97M-V": 365.9, "Hartree–Fock": 369.0, "MP2": 365.3, "CCSD(T)": 365.7, "ZBL": 351.4, "Kr–C": 367.0, "Molière": 478.8}, {"distance_Å": 0.8, "r²SCAN": 237.2, "LDA": 234.0, "PBE0": 237.1, "ωB97M-V": 237.8, "Hartree–Fock": 241.0, "MP2": 237.5, "CCSD(T)": 237.9, "ZBL": 222.1, "Kr–C": 231.9, "Molière": 311.7}, {"distance_Å": 0.9, "r²SCAN": 161.6, "LDA": 159.1, "PBE0": 161.7, "ωB97M-V": 162.4, "Hartree–Fock": 165.4, "MP2": 162.2, "CCSD(T)": 162.6, "ZBL": 144.6, "Kr–C": 151.0, "Molière": 206.4}, {"distance_Å": 1.0, "r²SCAN": 112.3, "LDA": 109.8, "PBE0": 112.3, "ωB97M-V": 112.7, "Hartree–Fock": 115.9, "MP2": 112.8, "CCSD(T)": 113.1, "ZBL": 96.45, "Kr–C": 100.6, "Molière": 138.4}, {"distance_Å": 1.1, "r²SCAN": 77.24, "LDA": 75.02, "PBE0": 77.18, "ωB97M-V": 77.53, "Hartree–Fock": 80.99, "MP2": 77.6, "CCSD(T)": 77.97, "ZBL": 65.64, "Kr–C": 68.23, "Molière": 93.8}, {"distance_Å": 1.2, "r²SCAN": 52.67, "LDA": 50.77, "PBE0": 52.62, "ωB97M-V": 52.91, "Hartree–Fock": 56.06, "MP2": 53.01, "CCSD(T)": 53.37, "ZBL": 45.47, "Kr–C": 46.95, "Molière": 64.09}, {"distance_Å": 1.3, "r²SCAN": 35.78, "LDA": 34.19, "PBE0": 35.77, "ωB97M-V": 35.99, "Hartree–Fock": 38.84, "MP2": 36.15, "CCSD(T)": 36.48, "ZBL": 32.0, "Kr–C": 32.66, "Molière": 44.1}, {"distance_Å": 1.4, "r²SCAN": 24.35, "LDA": 23.02, "PBE0": 24.36, "ωB97M-V": 24.54, "Hartree–Fock": 27.13, "MP2": 24.75, "CCSD(T)": 25.05, "ZBL": 22.84, "Kr–C": 22.93, "Molière": 30.53}, {"distance_Å": 1.5, "r²SCAN": 16.65, "LDA": 15.53, "PBE0": 16.69, "ωB97M-V": 16.84, "Hartree–Fock": 19.21, "MP2": 17.09, "CCSD(T)": 17.35, "ZBL": 16.53, "Kr–C": 16.22, "Molière": 21.24}, {"distance_Å": 1.6, "r²SCAN": 11.45, "LDA": 10.5, "PBE0": 11.51, "ωB97M-V": 11.64, "Hartree–Fock": 13.83, "MP2": 11.93, "CCSD(T)": 12.15, "ZBL": 12.1, "Kr–C": 11.54, "Molière": 14.85}, {"distance_Å": 1.8, "r²SCAN": 5.493, "LDA": 4.761, "PBE0": 5.566, "ωB97M-V": 5.665, "Hartree–Fock": 7.576, "MP2": 5.982, "CCSD(T)": 6.141, "ZBL": 6.71, "Kr–C": 5.924, "Molière": 7.333}, {"distance_Å": 2.0, "r²SCAN": 2.592, "LDA": 1.984, "PBE0": 2.65, "ωB97M-V": 2.707, "Hartree–Fock": 4.399, "MP2": 3.044, "CCSD(T)": 3.146, "ZBL": 3.866, "Kr–C": 3.086, "Molière": 3.668}, {"distance_Å": 2.2, "r²SCAN": 1.039, "LDA": 0.586, "PBE0": 1.131, "ωB97M-V": 1.137, "Hartree–Fock": 2.473, "MP2": 1.379, "CCSD(T)": 1.536, "ZBL": 2.299, "Kr–C": 1.626, "Molière": 1.853}, {"distance_Å": 2.4, "r²SCAN": -0.312, "LDA": -0.62, "PBE0": -0.231, "ωB97M-V": -0.016, "Hartree–Fock": 0.828, "MP2": -0.052, "CCSD(T)": 0.124, "ZBL": 1.403, "Kr–C": 0.864, "Molière": 0.944}, {"distance_Å": 2.6, "r²SCAN": -1.116, "LDA": -1.316, "PBE0": -1.024, "ωB97M-V": -0.856, "Hartree–Fock": -0.182, "MP2": -0.895, "CCSD(T)": -0.735, "ZBL": 0.875, "Kr–C": 0.463, "Molière": 0.484}], "closest_approach": {"about": "The turning point of a head-on collision with that energy in the centre-of-mass frame, by interpolating each method's energies.", "values": [{"energy_eV": 1, "distance_Å": {"r²SCAN": 2.205, "LDA": 2.135, "PBE0": 2.218, "ωB97M-V": 2.221, "Hartree–Fock": 2.376, "MP2": 2.248, "CCSD(T)": 2.269, "ZBL": 2.543, "Kr–C": 2.354, "Molière": 2.383}, "formulas'_errors_in_%_of_r²SCAN's_distance": {"ZBL": 15.3, "Kr–C": 6.7, "Molière": 8.0}, "of_the_methods_but_Hartree–Fock": {"spread_in_%_of_r²SCAN's_distance": 6.1, "against_ZBL": "all stop the atoms closer together"}}, {"energy_eV": 3, "distance_Å": {"r²SCAN": 1.963, "LDA": 1.91, "PBE0": 1.967, "ωB97M-V": 1.973, "Hartree–Fock": 2.142, "MP2": 2.004, "CCSD(T)": 2.014, "ZBL": 2.096, "Kr–C": 2.009, "Molière": 2.059}, "formulas'_errors_in_%_of_r²SCAN's_distance": {"ZBL": 6.8, "Kr–C": 2.4, "Molière": 4.9}, "of_the_methods_but_Hartree–Fock": {"spread_in_%_of_r²SCAN's_distance": 5.3, "against_ZBL": "all stop the atoms closer together"}}, {"energy_eV": 10, "distance_Å": {"r²SCAN": 1.637, "LDA": 1.613, "PBE0": 1.639, "ωB97M-V": 1.642, "Hartree–Fock": 1.705, "MP2": 1.65, "CCSD(T)": 1.656, "ZBL": 1.663, "Kr–C": 1.642, "Molière": 1.712}, "formulas'_errors_in_%_of_r²SCAN's_distance": {"ZBL": 1.6, "Kr–C": 0.3, "Molière": 4.6}, "of_the_methods_but_Hartree–Fock": {"spread_in_%_of_r²SCAN's_distance": 2.7, "against_ZBL": "all stop the atoms closer together"}}, {"energy_eV": 30, "distance_Å": {"r²SCAN": 1.346, "LDA": 1.333, "PBE0": 1.346, "ωB97M-V": 1.347, "Hartree–Fock": 1.372, "MP2": 1.349, "CCSD(T)": 1.352, "ZBL": 1.319, "Kr–C": 1.324, "Molière": 1.405}, "formulas'_errors_in_%_of_r²SCAN's_distance": {"ZBL": -2.0, "Kr–C": -1.6, "Molière": 4.4}, "of_the_methods_but_Hartree–Fock": {"spread_in_%_of_r²SCAN's_distance": 1.4, "against_ZBL": "all stop the atoms farther apart"}}, {"energy_eV": 100, "distance_Å": {"r²SCAN": 1.031, "LDA": 1.025, "PBE0": 1.031, "ωB97M-V": 1.032, "Hartree–Fock": 1.041, "MP2": 1.032, "CCSD(T)": 1.033, "ZBL": 0.991, "Kr–C": 1.001, "Molière": 1.083}, "formulas'_errors_in_%_of_r²SCAN's_distance": {"ZBL": -3.9, "Kr–C": -2.9, "Molière": 5.1}, "of_the_methods_but_Hartree–Fock": {"spread_in_%_of_r²SCAN's_distance": 0.8, "against_ZBL": "all stop the atoms farther apart"}}, {"energy_eV": 300, "distance_Å": {"r²SCAN": 0.744, "LDA": 0.741, "PBE0": 0.744, "ωB97M-V": 0.744, "Hartree–Fock": 0.747, "MP2": 0.744, "CCSD(T)": 0.744, "ZBL": 0.734, "Kr–C": 0.743, "Molière": 0.809}, "formulas'_errors_in_%_of_r²SCAN's_distance": {"ZBL": -1.4, "Kr–C": -0.1, "Molière": 8.8}, "of_the_methods_but_Hartree–Fock": {"spread_in_%_of_r²SCAN's_distance": 0.4, "against_ZBL": "all stop the atoms farther apart"}}, {"energy_eV": 1000, "distance_Å": {"r²SCAN": 0.512, "LDA": 0.511, "PBE0": 0.512, "ωB97M-V": 0.512, "Hartree–Fock": 0.513, "MP2": 0.512, "CCSD(T)": 0.512, "ZBL": 0.5, "Kr–C": 0.507, "Molière": 0.541}, "formulas'_errors_in_%_of_r²SCAN's_distance": {"ZBL": -2.3, "Kr–C": -0.9, "Molière": 5.6}, "of_the_methods_but_Hartree–Fock": {"spread_in_%_of_r²SCAN's_distance": 0.3, "against_ZBL": "all stop the atoms farther apart"}}, {"energy_eV": 3000, "distance_Å": {"r²SCAN": 0.3348, "LDA": 0.3343, "PBE0": 0.3347, "ωB97M-V": 0.3349, "Hartree–Fock": 0.3352, "MP2": 0.3349, "CCSD(T)": 0.3349, "ZBL": 0.3326, "Kr–C": 0.3363, "Molière": 0.3426}, "formulas'_errors_in_%_of_r²SCAN's_distance": {"ZBL": -0.6, "Kr–C": 0.4, "Molière": 2.3}, "of_the_methods_but_Hartree–Fock": {"spread_in_%_of_r²SCAN's_distance": 0.2, "against_ZBL": "all stop the atoms farther apart"}}]}, "momentum_transfer_cross_section": {"about": "The classical scattering integral of 1 − cos θ over the impact area, at that energy in the centre-of-mass frame, by our own quadrature. A calculated curve counts only where it's positive, so the pair's attraction is left out. The nuclear stopping is the energy that the moving atom loses to one at rest, integrated over the impact area, and so is that area times half its loss in a head-on collision. It's for the elements' mean masses, and leaves out electronic stopping.", "values": [{"energy_eV": 100, "area_Å²": {"r²SCAN": 3.99, "LDA": 3.94, "PBE0": 3.99, "ωB97M-V": 4.0, "Hartree–Fock": 4.08, "MP2": 4.0, "CCSD(T)": 4.01, "ZBL": 3.69, "Kr–C": 3.76, "Molière": 4.35}, "formulas'_errors_in_%_of_r²SCAN's_area": {"ZBL": -7.6, "Kr–C": -5.7, "Molière": 9.0}, "nuclear_stopping": {"Si on Rb": {"energy_in_the_laboratory_eV": 133, "eV_Å²": {"r²SCAN": 197.0, "ZBL": 182.0}}, "Rb on Si": {"energy_in_the_laboratory_eV": 404, "eV_Å²": {"r²SCAN": 601.0, "ZBL": 555.0}}}}, {"energy_eV": 300, "area_Å²": {"r²SCAN": 2.22, "LDA": 2.2, "PBE0": 2.22, "ωB97M-V": 2.22, "Hartree–Fock": 2.24, "MP2": 2.22, "CCSD(T)": 2.22, "ZBL": 2.09, "Kr–C": 2.15, "Molière": 2.54}, "formulas'_errors_in_%_of_r²SCAN's_area": {"ZBL": -5.7, "Kr–C": -3.2, "Molière": 14.7}, "nuclear_stopping": {"Si on Rb": {"energy_in_the_laboratory_eV": 399, "eV_Å²": {"r²SCAN": 329.0, "ZBL": 310.0}}, "Rb on Si": {"energy_in_the_laboratory_eV": 1213, "eV_Å²": {"r²SCAN": 1000.0, "ZBL": 945.0}}}}, {"energy_eV": 1000, "area_Å²": {"r²SCAN": 1.05, "LDA": 1.05, "PBE0": 1.05, "ωB97M-V": 1.06, "Hartree–Fock": 1.06, "MP2": 1.05, "CCSD(T)": 1.06, "ZBL": 1.02, "Kr–C": 1.05, "Molière": 1.22}, "formulas'_errors_in_%_of_r²SCAN's_area": {"ZBL": -3.4, "Kr–C": -0.6, "Molière": 16.0}, "nuclear_stopping": {"Si on Rb": {"energy_in_the_laboratory_eV": 1329, "eV_Å²": {"r²SCAN": 522.0, "ZBL": 504.0}}, "Rb on Si": {"energy_in_the_laboratory_eV": 4043, "eV_Å²": {"r²SCAN": 1590.0, "ZBL": 1530.0}}}}, {"energy_eV": 3000, "area_Å²": {"r²SCAN": 0.489, "LDA": 0.488, "PBE0": 0.489, "ωB97M-V": 0.49, "Hartree–Fock": 0.491, "MP2": 0.49, "CCSD(T)": 0.49, "ZBL": 0.476, "Kr–C": 0.489, "Molière": 0.533}, "formulas'_errors_in_%_of_r²SCAN's_area": {"ZBL": -2.8, "Kr–C": -0.1, "Molière": 8.8}, "nuclear_stopping": {"Si on Rb": {"energy_in_the_laboratory_eV": 3986, "eV_Å²": {"r²SCAN": 726.0, "ZBL": 706.0}}, "Rb on Si": {"energy_in_the_laboratory_eV": 12130, "eV_Å²": {"r²SCAN": 2210.0, "ZBL": 2150.0}}}}]}, "electronic_states": {"about": "In r²SCAN. The screening is the energy as a share of the bare nuclei's repulsion. The spin is the excess of electrons with one spin over those with the other, or 2S. Where S² is well over S(S + 1), the determinant mixes several spin states, and its spin needn't be the true ground state's. Other methods' spins are given where their lowest configuration's differs. A dipole is positive if the second atom's end is. The next configuration's energy is over the lowest's, and is given only where one that was run lies within 1 eV. It has to differ in its numbers of σ, π, δ or φ electrons, or of doubly filled orbitals.", "values": [{"distance_Å": 0.2, "screening": 0.261, "electrons": "22 σ, 21 π, 8 δ", "spin": 1, "S²": 0.75, "highest_filled_level_eV": -1.25, "dipole_D": 1.69, "starts_tried": 8}, {"distance_Å": 0.25, "screening": 0.202, "electrons": "22 σ, 22 π, 7 δ", "spin": 3, "S²": 3.76, "highest_filled_level_eV": -4.51, "dipole_D": 1.09, "next_configuration_eV": 0.45, "starts_tried": 17}, {"distance_Å": 0.3, "screening": 0.158, "electrons": "22 σ, 22 π, 7 δ", "spin": 3, "S²": 3.76, "highest_filled_level_eV": -4.24, "dipole_D": 0.73, "next_configuration_eV": 0.48, "starts_tried": 17}, {"distance_Å": 0.35, "screening": 0.126, "electrons": "22 σ, 22 π, 7 δ", "spin": 3, "S²": 3.76, "highest_filled_level_eV": -4.11, "dipole_D": 0.87, "starts_tried": 16}, {"distance_Å": 0.4, "screening": 0.103, "electrons": "22 σ, 22 π, 7 δ", "spin": 3, "S²": 3.76, "highest_filled_level_eV": -4.16, "dipole_D": 1.22, "next_configuration_eV": 0.95, "starts_tried": 15}, {"distance_Å": 0.45, "screening": 0.0862, "electrons": "22 σ, 22 π, 7 δ", "spin": 3, "S²": 3.76, "highest_filled_level_eV": -3.7, "dipole_D": 1.46, "spin_in_other_methods": {"LDA": 1, "ωB97M-V": 1, "MP2": 1, "CCSD(T)": 1}, "next_configuration_eV": 0.34, "starts_tried": 17}, {"distance_Å": 0.5, "screening": 0.0718, "electrons": "22 σ, 22 π, 7 δ", "spin": 3, "S²": 3.76, "highest_filled_level_eV": -3.16, "dipole_D": 1.49, "spin_in_other_methods": {"LDA": 1, "ωB97M-V": 1}, "next_configuration_eV": 0.45, "starts_tried": 22}, {"distance_Å": 0.6, "screening": 0.0487, "electrons": "23 σ, 22 π, 6 δ", "spin": 5, "S²": 8.75, "highest_filled_level_eV": -3.53, "dipole_D": 3.1, "spin_in_other_methods": {"LDA": 1, "PBE0": 1, "ωB97M-V": 1, "CCSD(T)": 1}, "next_configuration_eV": 0.18, "starts_tried": 28}, {"distance_Å": 0.7, "screening": 0.0343, "electrons": "24 σ, 21 π, 6 δ", "spin": 3, "S²": 3.76, "highest_filled_level_eV": -3.48, "dipole_D": 4.33, "spin_in_other_methods": {"Hartree–Fock": 5}, "next_configuration_eV": 0.31, "starts_tried": 26}, {"distance_Å": 0.8, "screening": 0.0254, "electrons": "24 σ, 21 π, 6 δ", "spin": 3, "S²": 3.77, "highest_filled_level_eV": -3.55, "dipole_D": 4.35, "spin_in_other_methods": {"Hartree–Fock": 5}, "next_configuration_eV": 0.2, "starts_tried": 22}, {"distance_Å": 0.9, "screening": 0.0195, "electrons": "24 σ, 22 π, 5 δ", "spin": 3, "S²": 3.77, "highest_filled_level_eV": -3.58, "dipole_D": 4.7, "next_configuration_eV": 0.84, "starts_tried": 22}, {"distance_Å": 1.0, "screening": 0.015, "electrons": "24 σ, 22 π, 5 δ", "spin": 3, "S²": 3.78, "highest_filled_level_eV": -2.69, "dipole_D": 4.28, "spin_in_other_methods": {"LDA": 1, "PBE0": 1, "ωB97M-V": 1, "MP2": 1, "CCSD(T)": 1}, "next_configuration_eV": 0.08, "starts_tried": 18}, {"distance_Å": 1.1, "screening": 0.0114, "electrons": "24 σ, 23 π, 4 δ", "spin": 1, "S²": 0.77, "highest_filled_level_eV": -2.79, "dipole_D": 4.57, "next_configuration_eV": 0.77, "starts_tried": 14}, {"distance_Å": 1.2, "screening": 0.00847, "electrons": "24 σ, 23 π, 4 δ", "spin": 1, "S²": 0.77, "highest_filled_level_eV": -2.82, "dipole_D": 4.77, "starts_tried": 14}, {"distance_Å": 1.3, "screening": 0.00624, "electrons": "24 σ, 23 π, 4 δ", "spin": 1, "S²": 0.77, "highest_filled_level_eV": -2.87, "dipole_D": 5.09, "starts_tried": 14}, {"distance_Å": 1.4, "screening": 0.00457, "electrons": "24 σ, 23 π, 4 δ", "spin": 1, "S²": 0.77, "highest_filled_level_eV": -2.9, "dipole_D": 5.45, "starts_tried": 14}, {"distance_Å": 1.5, "screening": 0.00335, "electrons": "24 σ, 23 π, 4 δ", "spin": 1, "S²": 0.77, "highest_filled_level_eV": -2.92, "dipole_D": 5.79, "starts_tried": 14}, {"distance_Å": 1.6, "screening": 0.00246, "electrons": "24 σ, 23 π, 4 δ", "spin": 1, "S²": 0.77, "highest_filled_level_eV": -2.9, "dipole_D": 6.09, "starts_tried": 14}, {"distance_Å": 1.8, "screening": 0.00133, "electrons": "24 σ, 23 π, 4 δ", "spin": 1, "S²": 0.77, "highest_filled_level_eV": -2.83, "dipole_D": 6.52, "starts_tried": 13}, {"distance_Å": 2.0, "screening": 0.000695, "electrons": "24 σ, 23 π, 4 δ", "spin": 1, "S²": 0.77, "highest_filled_level_eV": -2.74, "dipole_D": 6.84, "next_configuration_eV": 0.6, "starts_tried": 13}, {"distance_Å": 2.2, "screening": 0.000306, "electrons": "25 σ, 22 π, 4 δ", "spin": 3, "S²": 3.75, "highest_filled_level_eV": -2.89, "dipole_D": 5.08, "spin_in_other_methods": {"LDA": 1, "ωB97M-V": 1, "CCSD(T)": 1}, "next_configuration_eV": 0.07, "starts_tried": 16}, {"distance_Å": 2.4, "screening": -0.0001, "electrons": "25 σ, 22 π, 4 δ", "spin": 3, "S²": 3.75, "highest_filled_level_eV": -3.1, "dipole_D": 6.7, "next_configuration_eV": 0.65, "starts_tried": 14}, {"distance_Å": 2.6, "screening": -0.000389, "electrons": "25 σ, 22 π, 4 δ", "spin": 3, "S²": 3.75, "highest_filled_level_eV": -3.27, "dipole_D": 7.83, "starts_tried": 14}]}, "convergence_with_the_basis": [{"distance_Å": 0.35, "r²SCAN_eV": {"double_zeta": 2712.0, "triple_zeta": 2687.4, "quadruple_zeta": 2685.6}, "triple_over_quadruple_in_%": 0.1}, {"distance_Å": 0.7, "r²SCAN_eV": {"double_zeta": 367.7, "triple_zeta": 365.2, "quadruple_zeta": 364.8}, "triple_over_quadruple_in_%": 0.1}, {"distance_Å": 1.3, "r²SCAN_eV": {"double_zeta": 36.12, "triple_zeta": 35.78, "quadruple_zeta": 35.73}, "triple_over_quadruple_in_%": 0.1}, {"distance_Å": 2.0, "r²SCAN_eV": {"double_zeta": 2.687, "triple_zeta": 2.592, "quadruple_zeta": 2.57}, "triple_over_quadruple_in_%": 0.9}], "against_VASP": {"about": "How close VASP's PAW files can come. These are other runs than those above: r²SCAN without spin and with Fermi smearing of 0.3 eV, for the pair and its atoms, so that both codes treat spin and occupations alike. The values are free energies. VASP had its PBE-made files, a cubic box of 11 Å and the stated cutoff. Its error is against PySCF with all electrons, and includes those of its frozen cores, its overlapping spheres, its cutoff and its box, and that of PySCF's basis. The box's reached 3.5% in tests with Cs, at 3 eV. VASP's error is given as a percentage only where the all-electron repulsion is over 3 eV. A null is a run that didn't converge or finish, as VASP's may not where its spheres overlap far.", "values": [{"distance_Å": 0.8, "all_electrons_eV": 237.5, "VASP_eV": {"Si and Rb_pv at 400 eV": 102.0, "Si and Rb_sv at 400 eV": 167.1, "Si_sv_GW and Rb_sv_GW at 900 eV": null}, "error_in_%": {"Si and Rb_pv at 400 eV": -57.1, "Si and Rb_sv at 400 eV": -29.6}}, {"distance_Å": 0.9, "all_electrons_eV": 162.1, "VASP_eV": {"Si and Rb_pv at 400 eV": 71.77, "Si and Rb_sv at 400 eV": 126.1, "Si_sv_GW and Rb_sv_GW at 900 eV": 183.3}, "error_in_%": {"Si and Rb_pv at 400 eV": -55.7, "Si and Rb_sv at 400 eV": -22.2, "Si_sv_GW and Rb_sv_GW at 900 eV": 13.1}}, {"distance_Å": 1.0, "all_electrons_eV": 112.1, "VASP_eV": {"Si and Rb_pv at 400 eV": 51.9, "Si and Rb_sv at 400 eV": 94.54, "Si_sv_GW and Rb_sv_GW at 900 eV": 120.4}, "error_in_%": {"Si and Rb_pv at 400 eV": -53.7, "Si and Rb_sv at 400 eV": -15.6, "Si_sv_GW and Rb_sv_GW at 900 eV": 7.4}}, {"distance_Å": 1.1, "all_electrons_eV": 76.98, "VASP_eV": {"Si and Rb_pv at 400 eV": 38.54, "Si and Rb_sv at 400 eV": 68.46, "Si_sv_GW and Rb_sv_GW at 900 eV": 77.9}, "error_in_%": {"Si and Rb_pv at 400 eV": -49.9, "Si and Rb_sv at 400 eV": -11.1, "Si_sv_GW and Rb_sv_GW at 900 eV": 1.2}}, {"distance_Å": 1.2, "all_electrons_eV": 52.41, "VASP_eV": {"Si and Rb_pv at 400 eV": 29.24, "Si and Rb_sv at 400 eV": 48.3, "Si_sv_GW and Rb_sv_GW at 900 eV": 51.32}, "error_in_%": {"Si and Rb_pv at 400 eV": -44.2, "Si and Rb_sv at 400 eV": -7.8, "Si_sv_GW and Rb_sv_GW at 900 eV": -2.1}}, {"distance_Å": 1.3, "all_electrons_eV": 35.53, "VASP_eV": {"Si and Rb_pv at 400 eV": 22.48, "Si and Rb_sv at 400 eV": 33.7, "Si_sv_GW and Rb_sv_GW at 900 eV": 34.69}, "error_in_%": {"Si and Rb_pv at 400 eV": -36.7, "Si and Rb_sv at 400 eV": -5.1, "Si_sv_GW and Rb_sv_GW at 900 eV": -2.4}}, {"distance_Å": 1.4, "all_electrons_eV": 24.1, "VASP_eV": {"Si and Rb_pv at 400 eV": 17.35, "Si and Rb_sv at 400 eV": 23.44, "Si_sv_GW and Rb_sv_GW at 900 eV": 23.86}, "error_in_%": {"Si and Rb_pv at 400 eV": -28.0, "Si and Rb_sv at 400 eV": -2.7, "Si_sv_GW and Rb_sv_GW at 900 eV": -1.0}}, {"distance_Å": 1.5, "all_electrons_eV": 16.41, "VASP_eV": {"Si and Rb_pv at 400 eV": 13.32, "Si and Rb_sv at 400 eV": 16.3, "Si_sv_GW and Rb_sv_GW at 900 eV": 16.5}, "error_in_%": {"Si and Rb_pv at 400 eV": -18.8, "Si and Rb_sv at 400 eV": -0.7, "Si_sv_GW and Rb_sv_GW at 900 eV": 0.5}}, {"distance_Å": 1.6, "all_electrons_eV": 11.22, "VASP_eV": {"Si and Rb_pv at 400 eV": 10.11, "Si and Rb_sv at 400 eV": 11.33, "Si_sv_GW and Rb_sv_GW at 900 eV": 11.38}, "error_in_%": {"Si and Rb_pv at 400 eV": -9.9, "Si and Rb_sv at 400 eV": 0.9, "Si_sv_GW and Rb_sv_GW at 900 eV": 1.4}}, {"distance_Å": 1.8, "all_electrons_eV": 5.276, "VASP_eV": {"Si and Rb_pv at 400 eV": 5.531, "Si and Rb_sv at 400 eV": 5.438, "Si_sv_GW and Rb_sv_GW at 900 eV": 5.379}, "error_in_%": {"Si and Rb_pv at 400 eV": 4.8, "Si and Rb_sv at 400 eV": 3.1, "Si_sv_GW and Rb_sv_GW at 900 eV": 2.0}}, {"distance_Å": 2.0, "all_electrons_eV": 2.372, "VASP_eV": {"Si and Rb_pv at 400 eV": 2.758, "Si and Rb_sv at 400 eV": 2.5, "Si_sv_GW and Rb_sv_GW at 900 eV": 2.458}}]}, "run_times": ["a free atom's levels in PySCF, in r²SCAN and then Hartree–Fock, to choose its frozen core, 2 runs (1 atoms): 2 to 5 s each on 16 vCPUs (AMD EPYC).", "all-electron runs of a free atom in PySCF: a search of its configurations in r²SCAN, and then LDA, PBE0, ωB97M-V, Hartree–Fock, MP2 and CCSD(T), 2 runs (1 atoms): 12 to 39 s each on 16 vCPUs (AMD EPYC).", "all-electron runs of the pair at each distance in PySCF: a search of its configurations in r²SCAN, and then LDA, PBE0, ωB97M-V, Hartree–Fock, MP2 and CCSD(T) (2 atoms): 3,452 s on 32 vCPUs (Intel Xeon).", "a search of the pair's configurations, in all-electron Hartree–Fock in PySCF (2 atoms): 417 s on 16 vCPUs (AMD EPYC).", "all-electron r²SCAN single points without spin in PySCF, of the pair and its atoms (2 atoms): 91 s on 16 vCPUs (Intel Xeon)."]}